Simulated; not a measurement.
{"formula": "Ca4Al6O12(SO4)", "space_group": "I-43m", "property": "band gap", "method": {"name": "HSE06, without phonons or spin–orbit coupling, but for the values that name the coupling", "program": "dft"}, "structure": {"cell": {"a": 9.083}, "sites": [["Ca", "8c", 0.1873, 0.1873, 0.1873], ["Al", "12d", 0.25, 0.5, 0], ["S", "2a", 0, 0, 0], ["O", "8c", 0.4058, 0.4058, 0.4058], ["O", "24g", 0.1463, 0.1463, 0.4289]], "relaxed_in": "r²SCAN", "starting_structure": "a calculated one from the Materials Project"}, "values": {"band_gap_eV": 6.47, "gap_type": "indirect", "valence_top_at": "H", "conduction_bottom_at": "Γ", "least_direct_gap_eV": 6.56, "least_direct_gap_at": "Γ", "band_gap_with_spin_orbit_eV": 6.46}, "ground_state": {"method": "r²SCAN", "program": "dft", "energy_above_hull_meV_per_atom": 37, "band_gap_eV": 5.41, "magnetic_order": "none"}, "notes_on_the_results": {"notes": ["The gap with spin–orbit coupling is HSE06's, less the 0.01 eV that the coupling takes from the gap in r²SCAN on this structure.", "The remaining notes are on the crystal's structure and ground state.", "Another structure of this formula, one from the Materials Project in space group Aem2, lies 28 meV per atom below the crystal."], "on_the_method": {"known_error": "In our tests on 19 crystals other than halides to which it gave over 6 eV, HSE06 missed the measured gap, mostly an edge of absorption, by 0.65 eV on average, and was usually too narrow."}}, "run_times": {"this_property": ["HSE06 single point with band energies (27 atoms, 3×3×3 k-mesh, bands at 3 k-points): 38 s on 16 vCPUs (AMD EPYC).", "r²SCAN+SOC single point with band energies (27 atoms, 3×3×3 k-mesh, with a search for the band edges over many further k-points): 49 s on 16 vCPUs (AMD EPYC).", "Together these used 23 vCPU-minutes.", "Of these, the runs added for a study of the band edges with spin–orbit coupling (methods run: r²SCAN+SOC) used 13 vCPU-minutes.", "A calculation may also rest on runs that weren't added for it."]}}